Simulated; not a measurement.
{"series": "Scattering at RuAl(110), with about 8 annealed adsorbed atoms on each nm²", "what_changes": "the element", "about": "These values are gathered from the members' own records, and the series may have further members that aren't given here. A pair of members is compared in the methods that have both. The methods disagree on it if two put it in opposite orders, each by more than any stated margin, and it's otherwise too close to tell if one is within that margin. Signs are counted likewise. A percentage is null where the mean size is within the margin. Agreement between methods doesn't show that they're right.", "quantities": [{"quantity": "drift_lost", "methods_and_checks": ["Plane-wave PAW DFT in the DFT code gave the probabilities with which the face reflects each Bloch state at the Fermi level of a half-infinite crystal into each other one. Boltzmann's equation then gave what that costs a current along the face, with the crystal's own band velocities and one mean free path for all states. Nothing is fitted. Structures were relaxed in r²SCAN (with rVV10 under a sheet), in cells about 1 nm wide, but for steps and ordered layers. A learned potential first relaxed any defects and roughness, and annealed or melted any cover that was laid at random, which may have ordered. All methods share those structures. Faces and their endings were chosen by their geometry, and not by their energies. drift_lost is 0 for a face that keeps every electron's velocity along it, and 1 for a diffuse one, and it passes 1 where electrons are turned back. One minus it is the specularity that gives a thick film the same resistivity under Fuchs' boundary condition on this crystal's own Fermi surface. That isn't the one that the free-electron formula would fit, nor the share that keeps its wavevector. The added resistivity times the thickness is for one such face on a film that is much thicker than the mean free path, and doesn't depend on that path. Both are means over the current's directions in the face, unless one is named. A point defect's cross-section is the rise in drift_lost over the flat bare face's, times the area for each defect. The atoms are frozen. Left out are roughness on scales beyond the cell, any conduction by surface states or by a covering layer itself, collisions while an electron lingers at the face, and a thin film's own quantised bands. This method missed its lab check. The main method differed from 14 measured rises in resistivity of thin single-crystal films, of 6 elemental metals, by a factor of 1.8 on average (all too low), with a guessed roughness or cover and the other face diffuse. In the one magnet it was over fourfold too low. It differed from 12 measured effects of covering or roughening a face by a factor of 2.0 on average, and on differences between one metal's covers did hardly better than predicting none. Nearly all of those measurements are from one laboratory. No compound has a firm check. Earlier calculations of scattering at faces missed too. For adsorbates in eight small cells, a cutoff of 570 eV, a thicker slab and a denser self-consistent mesh each moved drift_lost by at most 1.5%, four times the summed k-points by at most 3% (but one bare face's by 7%), and a deeper and finer relaxation by at most 6%. Cells 1.5 times as wide moved it by at most 3% for four rough faces and by +13% for an oxidised one, and raised four lone adsorbates' cross-sections by 0 to 23%. A smearing of 0.2 eV can itself change a face's reflections. Quantum wave packets, in tight-binding models fitted to DFT, were run on wide unrelaxed films 4 to 10 nm thick, with a lifetime of 15 fs. Their rise over the bulk's resistivity was the following multiple of this model's for the same finite film: 1.07 to 1.4 for rough Cu(111) and Cu(100), 1.4 to 1.6 for rough Rh(111), 1.6 to 2.4 for rough Mo(100), 0.8 to 0.9 for flat Cu(111), 1.2 to 1.3 for flat Rh(111), and 1.6 to 1.9 for flat Mo(100). On flat Cu(100) they gave a rise of 2 to 4%, where this model gives under 0.5%."], "members": [{"member": "flat and bare", "r²SCAN": 0.411, "PBEsol": 0.419, "LAK": 0.408}, {"member": "about 8 C atoms on each nm², laid at random and annealed", "r²SCAN": 0.621, "PBEsol": 0.636, "LAK": 0.626}, {"member": "about 8 F atoms on each nm², laid at random and annealed", "note": "Its two samples' drift_lost differs by 0.09.", "r²SCAN": 0.747, "PBEsol": 0.758, "LAK": 0.751}, {"member": "about 8 H atoms on each nm², laid at random and annealed", "r²SCAN": 0.55, "PBEsol": 0.558, "LAK": 0.556}, {"member": "about 8 N atoms on each nm², laid at random and annealed", "note": "Its two samples' drift_lost differs by 0.06.", "r²SCAN": 0.747, "PBEsol": 0.757, "LAK": 0.753}, {"member": "about 8 O atoms on each nm², laid at random and annealed", "note": "Its two samples' drift_lost differs by 0.08.", "r²SCAN": 0.751, "PBEsol": 0.762, "LAK": 0.756}], "agreement": {"margin": 0.02, "all methods": {"on_each_member's_sign": {"agree": 6, "disagree": 0}, "on_each_pair's_order": {"agree": 12, "disagree": 0, "too_close_to_tell": 3}}, "PBEsol against r²SCAN": {"on_each_member's_sign": {"agree": 6, "disagree": 0}, "on_each_pair's_order": {"agree": 12, "disagree": 0, "too_close_to_tell": 3}, "mean_difference": 0.0105, "mean_absolute_difference_as_percent_of_the_mean_size": 1.6, "mean_absolute_difference_in_changes_between_members_as_percent_of_their_mean_size": 1.9}, "LAK against r²SCAN": {"on_each_member's_sign": {"agree": 6, "disagree": 0}, "on_each_pair's_order": {"agree": 12, "disagree": 0, "too_close_to_tell": 3}, "mean_difference": 0.00383, "mean_absolute_difference_as_percent_of_the_mean_size": 0.8, "mean_absolute_difference_in_changes_between_members_as_percent_of_their_mean_size": 2.1}}}]}